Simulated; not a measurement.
{"formula": "Mg7Ni2Cu2", "space_group": "C2/m", "property": "orbital make-up of the electronic states", "method": {"name": "r²SCAN, with Löwdin's projections of the states", "program": "our DFT code", "known_error": "In our tests on 61 crystals, our DFT code and VASP agreed within 0.05 eV on a centre and 1 point on a share nine times in ten, but another choice of orbitals often changes a share by 10 to 60% of itself, and typically moves a centre by 0.1 eV, or by 0.3 for an early metal's d and 0.7 for a metal's p."}, "notes": ["Our DFT code projects the states on free atoms' orbitals, made orthogonal by Löwdin's method, and our own script averages over energy, so counts and shares are approximate.", "A shell's centre is the mean energy of the middle 80% of its filled states, over all its element's atoms, and its marks are the means around their 10% and 90% points. Its count includes its share of the bonds, so a formally empty shell has one too.", "Energies are from the Fermi level, and states are counted down to −12 eV. A shell may have gaps between its marks, so its centre is a mean and needn't be a level. Weight in a distant band can pull a mark far out, and the centre too.", "Densities of states are of both spins, and are converged to about 5%, except beside narrow peaks and in dips. Those at the Fermi level are averaged over about 0.1 eV, so beside a steep edge they take in its tail."], "caution": "Some of these results are doubtful; see the notes after them.", "values": {"filled_shells": {"Ni 3d": {"electrons_per_atom": 9.1, "centre_eV": -1.37, "lower_mark_eV": -2.4, "upper_mark_eV": -0.7}, "Cu 3d": {"electrons_per_atom": 9.8, "centre_eV": -3.21, "lower_mark_eV": -3.7, "upper_mark_eV": -2.4}}, "states_at_the_fermi_level_per_eV_per_atom": 0.41, "mean_states_per_eV_per_atom_in_ranges_from_the_fermi_level": {"−1.5 to 0 eV": 1.02, "−0.3 to 0 eV": 0.46, "0 to 0.3 eV": 0.4, "0 to 1.5 eV": 0.31}, "shares_at_the_fermi_level_percent": {"Ni 3d": 26, "Cu 3d": 3, "the rest": 71}, "states_at_the_fermi_level_per_eV_per_atom_of_its_element": {"Ni 3d": 0.59, "Cu 3d": 0.067}}, "structure": {"cell": {"a": 6.811, "b": 7.979, "c": 6.919, "beta": 104.63}, "sites": [["Mg", "2a", 0, 0, 0], ["Mg", "4i", 0.1755, 0, 0.433], ["Mg", "8j", 0.2117, 0.3053, 0.1993], ["Ni", "4h", 0, 0.3174, 0.5], ["Cu", "4i", 0.3943, 0, 0.1696]], "relaxed_in": "r²SCAN", "starting_structure": "a calculated one from the Alexandria database"}, "ground_state": {"method": "r²SCAN", "program": "our DFT code", "energy_above_hull_meV_per_atom": 87, "magnetic_order": "none"}, "notes_on_the_results": {"notes": ["Within 1.5 eV of the Fermi level the density of states, per eV and atom and averaged over about 0.1 eV, is highest (2.04) at the lower end of that range. Within 1.5 eV of the Fermi level it is lowest (0.26) at the upper end of that range.", "The rest of the states lies in shells that aren't named, such as most elements' outer s, or in no orbital, as between the atoms. At the Fermi level it is so large that the named shells are a poor description. Most metals' empty p shells aren't projected on, so their neighbours' counts and shares take in part of that weight."]}, "run_times": {"this_property": ["Our DFT code, r²SCAN single point with density of states (11 atoms, 294 k-points, 1,690-point k-mesh for the density of states): 53 s on 16 vCPUs (Intel Xeon)."]}}